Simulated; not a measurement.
{"material": "amorphous Sc₀.₅Ta₀.₅O₁.₇₁N₀.₁₉ on 4H-SiC", "family": "amorphous insulators on GaN and silicon carbide", "design": {"channel": "4H-SiC", "host": "Sc", "guest": "Ta", "share": 0.5, "nitrogen": 0.1}, "what": "one periodic stack of amorphous Sc₀.₅Ta₀.₅O₁.₇₁N₀.₁₉ and 4H-SiC(0001), with two interfaces", "formula": "Sc17Ta17C120H24N8O68Si120", "method": "Quenched from the melt with the learned potential PET-MAD, and partly relaxed in r²SCAN with the channel's inner planes held. The barriers use this stack's line-up, HSE06 edges for the channel, and dielectric-dependent PBE0 edges for the vibrating glass. The channel is two mirrored halves, whose backs are capped with hydrogen and face each other across a gap.", "check_against_measurements": {"summary": "Barriers for holes were compared with 18 photoemission values from three groups, mostly of simple oxides on GaN. A change of insulator within one group's values was 0.63 eV off, against 1.03 eV for predicting no change, but among the metal oxides alone it was hardly better than predicting no change. Barriers for electrons failed the same check (1.6 eV off, no better than no change), and oxynitrides, the interface's own dipole and the other properties are unchecked.", "properties": {"barrier for holes": {"bar": "missed, with an error in a change of 0.63 eV, where 0.5 was allowed and predicting no change gives 1.03", "least_change_taken_as_resolved": "0.65 eV"}}, "failed": {"barrier for electrons": "an error in a change of 1.63 eV, against a bar of 0.50 and 1.60 for predicting no change"}}, "known_limit": "Against 12 measured cases on GaN and SiC, ten of this method's conduction edges were within about 0.8 eV, as often high as low. MgO's was about 3 eV too low, and that of an oxide of Al and Ti 1.5 eV too high. So a change in the barrier for electrons between insulators was no better than predicting none.", "caveats": ["By our own rule, a cell is partly crystallised if its cations' strongest Bragg peak is over half a perfect crystal's. Glassy ones have 0.15 to 0.4 of it, and some lie between.", "The hybrid's gaps of these glasses can miss those of real films by about 2 eV either way. Silica's is 9.9 eV against a measured 8.9 (Afanas'ev and Stesmans, 2000), and MgO's barriers on GaN are 2.3 eV for holes and 0.1 for electrons, against a measured 1.2 and 2.8 (Supardan and colleagues, 2019)."], "quench_ps": 13.8, "partly_crystallised": false, "strongest_bragg_peak_of_the_cations": 0.235, "barriers_ev": {"electrons": 0.212, "holes": 1.676}, "r2scan_gap_at_one_k_point_ev": 2.379, "largest_force_left_ev_angstrom": 0.051, "structure_from_learned_potential": {"lattice_angstrom": [[9.228, 5.328, 0.0], [-9.228, 5.328, 0.0], [0.0, 0.0, 43.408]], "sites_fractional": [["Si", 0.9975, 0.5014, 0.6308], ["Si", 0.1617, 0.8344, 0.6299], ["Si", 0.9926, 0.9994, 0.6317], ["Si", 0.1597, 0.3348, 0.6311], ["Si", 0.3268, 0.6672, 0.6319], ["Si", 0.3268, 0.1749, 0.6354], ["Si", 0.4961, 0.5028, 0.6297], ["Si", 0.6632, 0.8373, 0.6326], ["Si", 0.4922, 0.0, 0.6324], ["Si", 0.6627, 0.339, 0.6306], ["Si", 0.829, 0.6699, 0.6307], ["Si", 0.8232, 0.1657, 0.632], ["C", 0.163, 0.6675, 0.6161], ["C", 0.3293, 0.0062, 0.6185], ["C", 0.161, 0.1674, 0.6181], ["C", 0.3285, 0.5017, 0.6168], ["C", 0.4951, 0.8345, 0.6179], ["C", 0.4942, 0.3341, 0.6171], ["C", 0.6633, 0.6709, 0.6165], ["C", 0.8282, 0.0025, 0.617], ["C", 0.6589, 0.1677, 0.6175], ["C", 0.8315, 0.5036, 0.6166], ["C", 0.9956, 0.8347, 0.6166], ["C", 0.992, 0.3316, 0.6169], ["Si", 0.1662, 0.6666, 0.5731], ["Si", 0.3332, 0.0022, 0.5741], ["Si", 0.166, 0.1666, 0.5741], ["Si", 0.3325, 0.5005, 0.5733], ["Si", 0.4992, 0.8334, 0.5739], ["Si", 0.4983, 0.3325, 0.5736], ["Si", 0.6662, 0.6678, 0.5733], ["Si", 0.8326, 0.0007, 0.5736], ["Si", 0.6651, 0.1665, 0.5736], ["Si", 0.8333, 0.5008, 0.5732], ["Si", 0.9991, 0.8334, 0.5732], ["Si", 0.9983, 0.3324, 0.5734], ["C", 0.1667, 0.5, 0.5589], ["C", 0.3333, 0.8333, 0.5589], ["C", 0.1667, 1.0, 0.5589], ["C", 0.3333, 0.3333, 0.5589], ["C", 0.5, 0.6667, 0.5589], ["C", 0.5, 0.1667, 0.5589], ["C", 0.6667, 0.5, 0.5589], ["C", 0.8333, 0.8333, 0.5589], ["C", 0.6667, 1.0, 0.5589], ["C", 0.8333, 0.3333, 0.5589], ["C", 0.0, 0.6667, 0.5589], ["C", 0.0, 0.1667, 0.5589], ["Si", 0.1667, 0.5, 0.5153], ["Si", 0.3333, 0.8333, 0.5153], ["Si", 0.1667, 1.0, 0.5153], ["Si", 0.3333, 0.3333, 0.5153], ["Si", 0.5, 0.6667, 0.5153], ["Si", 0.5, 0.1667, 0.5153], ["Si", 0.6667, 0.5, 0.5153], ["Si", 0.8333, 0.8333, 0.5153], ["Si", 0.6667, 1.0, 0.5153], ["Si", 0.8333, 0.3333, 0.5153], ["Si", 0.0, 0.6667, 0.5153], ["Si", 0.0, 0.1667, 0.5153], ["C", 0.1667, 0.6667, 0.5008], ["C", 0.3333, 0.0, 0.5008], ["C", 0.1667, 0.1667, 0.5008], ["C", 0.3333, 0.5, 0.5008], ["C", 0.5, 0.8333, 0.5008], ["C", 0.5, 0.3333, 0.5008], ["C", 0.6667, 0.6667, 0.5008], ["C", 0.8333, 0.0, 0.5008], ["C", 0.6667, 0.1667, 0.5008], ["C", 0.8333, 0.5, 0.5008], ["C", 0.0, 0.8333, 0.5008], ["C", 0.0, 0.3333, 0.5008], ["Si", 0.1667, 0.6667, 0.4573], ["Si", 0.3333, 0.0, 0.4573], ["Si", 0.1667, 0.1667, 0.4573], ["Si", 0.3333, 0.5, 0.4573], ["Si", 0.5, 0.8333, 0.4573], ["Si", 0.5, 0.3333, 0.4573], ["Si", 0.6667, 0.6667, 0.4573], ["Si", 0.8333, 0.0, 0.4573], ["Si", 0.6667, 0.1667, 0.4573], ["Si", 0.8333, 0.5, 0.4573], ["Si", 0.0, 0.8333, 0.4573], ["Si", 0.0, 0.3333, 0.4573], ["C", 1.0, 0.5, 0.4429], ["C", 0.1667, 0.8333, 0.4429], ["C", 0.0, 0.0, 0.4429], ["C", 0.1667, 0.3333, 0.4429], ["C", 0.3333, 0.6667, 0.4429], ["C", 0.3333, 0.1667, 0.4429], ["C", 0.5, 0.5, 0.4429], ["C", 0.6667, 0.8333, 0.4429], ["C", 0.5, 1.0, 0.4429], ["C", 0.6667, 0.3333, 0.4429], ["C", 0.8333, 0.6667, 0.4429], ["C", 0.8333, 0.1667, 0.4429], ["Si", 1.0, 0.5, 0.3993], ["Si", 0.1667, 0.8333, 0.3993], ["Si", 0.0, 0.0, 0.3993], ["Si", 0.1667, 0.3333, 0.3993], ["Si", 0.3333, 0.6667, 0.3993], ["Si", 0.3333, 0.1667, 0.3993], ["Si", 0.5, 0.5, 0.3993], ["Si", 0.6667, 0.8333, 0.3993], ["Si", 0.5, 1.0, 0.3993], ["Si", 0.6667, 0.3333, 0.3993], ["Si", 0.8333, 0.6667, 0.3993], ["Si", 0.8333, 0.1667, 0.3993], ["C", 0.1667, 0.6667, 0.3848], ["C", 0.3333, 0.0, 0.3848], ["C", 0.1667, 0.1667, 0.3848], ["C", 0.3333, 0.5, 0.3848], ["C", 0.5, 0.8333, 0.3848], ["C", 0.5, 0.3333, 0.3848], ["C", 0.6667, 0.6667, 0.3848], ["C", 0.8333, 0.0, 0.3848], ["C", 0.6667, 0.1667, 0.3848], ["C", 0.8333, 0.5, 0.3848], ["C", 0.0, 0.8333, 0.3848], ["C", 0.0, 0.3333, 0.3848], ["H", 0.1667, 0.6667, 0.3601], ["H", 0.3333, 0.0, 0.3601], ["H", 0.1667, 0.1667, 0.3601], ["H", 0.3333, 0.5, 0.3601], ["H", 0.5, 0.8333, 0.3601], ["H", 0.5, 0.3333, 0.3601], ["H", 0.6667, 0.6667, 0.3601], ["H", 0.8333, 0.0, 0.3601], ["H", 0.6667, 0.1667, 0.3601], ["H", 0.8333, 0.5, 0.3601], ["H", 0.0, 0.8333, 0.3601], ["H", 0.0, 0.3333, 0.3601], ["Si", 0.0055, 0.5015, 0.9997], ["Si", 0.1733, 0.8347, 0.9992], ["Si", 0.008, 0.0013, 0.0007], ["Si", 0.1751, 0.3367, 0.9984], ["Si", 0.3418, 0.6711, 0.0009], ["Si", 0.3404, 0.174, 0.9974], ["Si", 0.5104, 0.5025, 0.9983], ["Si", 0.6781, 0.8389, 0.0003], ["Si", 0.5095, 0.0037, 0.9979], ["Si", 0.6716, 0.3312, 0.0007], ["Si", 0.8413, 0.6701, 0.0003], ["Si", 0.8379, 0.1705, 0.0012], ["C", 0.1727, 0.6686, 0.0145], ["C", 0.3408, 0.0049, 0.012], ["C", 0.1731, 0.1701, 0.0135], ["C", 0.3416, 0.5021, 0.0135], ["C", 0.5084, 0.8377, 0.014], ["C", 0.5064, 0.3357, 0.0139], ["C", 0.6731, 0.6693, 0.0139], ["C", 0.8419, 0.0047, 0.0147], ["C", 0.6708, 0.1673, 0.0152], ["C", 0.8373, 0.5007, 0.0141], ["C", 0.0066, 0.8351, 0.0149], ["C", 0.0073, 0.3354, 0.014], ["Si", 0.1675, 0.667, 0.0579], ["Si", 0.3349, 0.0013, 0.0568], ["Si", 0.168, 0.1675, 0.0575], ["Si", 0.3347, 0.5, 0.0575], ["Si", 0.5014, 0.8344, 0.0578], ["Si", 0.5008, 0.3336, 0.0576], ["Si", 0.6672, 0.6667, 0.0577], ["Si", 0.8347, 0.0008, 0.0582], ["Si", 0.6668, 0.1665, 0.0583], ["Si", 0.8339, 0.5001, 0.0579], ["Si", 0.0011, 0.8335, 0.0581], ["Si", 0.0017, 0.3338, 0.0578], ["C", 0.1667, 0.5, 0.0724], ["C", 0.3333, 0.8333, 0.0724], ["C", 0.1667, 1.0, 0.0724], ["C", 0.3333, 0.3333, 0.0724], ["C", 0.5, 0.6667, 0.0724], ["C", 0.5, 0.1667, 0.0724], ["C", 0.6667, 0.5, 0.0724], ["C", 0.8333, 0.8333, 0.0724], ["C", 0.6667, 1.0, 0.0724], ["C", 0.8333, 0.3333, 0.0724], ["C", 0.0, 0.6667, 0.0724], ["C", 0.0, 0.1667, 0.0724], ["Si", 0.1667, 0.5, 0.116], ["Si", 0.3333, 0.8333, 0.116], ["Si", 0.1667, 1.0, 0.116], ["Si", 0.3333, 0.3333, 0.116], ["Si", 0.5, 0.6667, 0.116], ["Si", 0.5, 0.1667, 0.116], ["Si", 0.6667, 0.5, 0.116], ["Si", 0.8333, 0.8333, 0.116], ["Si", 0.6667, 1.0, 0.116], ["Si", 0.8333, 0.3333, 0.116], ["Si", 0.0, 0.6667, 0.116], ["Si", 0.0, 0.1667, 0.116], ["C", 0.1667, 0.6667, 0.1305], ["C", 0.3333, 0.0, 0.1305], ["C", 0.1667, 0.1667, 0.1305], ["C", 0.3333, 0.5, 0.1305], ["C", 0.5, 0.8333, 0.1305], ["C", 0.5, 0.3333, 0.1305], ["C", 0.6667, 0.6667, 0.1305], ["C", 0.8333, 0.0, 0.1305], ["C", 0.6667, 0.1667, 0.1305], ["C", 0.8333, 0.5, 0.1305], ["C", 0.0, 0.8333, 0.1305], ["C", 0.0, 0.3333, 0.1305], ["Si", 0.1667, 0.6667, 0.174], ["Si", 0.3333, 0.0, 0.174], ["Si", 0.1667, 0.1667, 0.174], ["Si", 0.3333, 0.5, 0.174], ["Si", 0.5, 0.8333, 0.174], ["Si", 0.5, 0.3333, 0.174], ["Si", 0.6667, 0.6667, 0.174], ["Si", 0.8333, 0.0, 0.174], ["Si", 0.6667, 0.1667, 0.174], ["Si", 0.8333, 0.5, 0.174], ["Si", 0.0, 0.8333, 0.174], ["Si", 0.0, 0.3333, 0.174], ["C", 1.0, 0.5, 0.1884], ["C", 0.1667, 0.8333, 0.1884], ["C", 0.0, 0.0, 0.1884], ["C", 0.1667, 0.3333, 0.1884], ["C", 0.3333, 0.6667, 0.1884], ["C", 0.3333, 0.1667, 0.1884], ["C", 0.5, 0.5, 0.1884], ["C", 0.6667, 0.8333, 0.1884], ["C", 0.5, 1.0, 0.1884], ["C", 0.6667, 0.3333, 0.1884], ["C", 0.8333, 0.6667, 0.1884], ["C", 0.8333, 0.1667, 0.1884], ["Si", 1.0, 0.5, 0.232], ["Si", 0.1667, 0.8333, 0.232], ["Si", 0.0, 0.0, 0.232], ["Si", 0.1667, 0.3333, 0.232], ["Si", 0.3333, 0.6667, 0.232], ["Si", 0.3333, 0.1667, 0.232], ["Si", 0.5, 0.5, 0.232], ["Si", 0.6667, 0.8333, 0.232], ["Si", 0.5, 1.0, 0.232], ["Si", 0.6667, 0.3333, 0.232], ["Si", 0.8333, 0.6667, 0.232], ["Si", 0.8333, 0.1667, 0.232], ["C", 0.1667, 0.6667, 0.2465], ["C", 0.3333, 0.0, 0.2465], ["C", 0.1667, 0.1667, 0.2465], ["C", 0.3333, 0.5, 0.2465], ["C", 0.5, 0.8333, 0.2465], ["C", 0.5, 0.3333, 0.2465], ["C", 0.6667, 0.6667, 0.2465], ["C", 0.8333, 0.0, 0.2465], ["C", 0.6667, 0.1667, 0.2465], ["C", 0.8333, 0.5, 0.2465], ["C", 0.0, 0.8333, 0.2465], ["C", 0.0, 0.3333, 0.2465], ["H", 0.1667, 0.6667, 0.2712], ["H", 0.3333, 0.0, 0.2712], ["H", 0.1667, 0.1667, 0.2712], ["H", 0.3333, 0.5, 0.2712], ["H", 0.5, 0.8333, 0.2712], ["H", 0.5, 0.3333, 0.2712], ["H", 0.6667, 0.6667, 0.2712], ["H", 0.8333, 0.0, 0.2712], ["H", 0.6667, 0.1667, 0.2712], ["H", 0.8333, 0.5, 0.2712], ["H", 0.0, 0.8333, 0.2712], ["H", 0.0, 0.3333, 0.2712], ["O", 0.1854, 0.8936, 0.8958], ["O", 0.8878, 0.202, 0.9078], ["O", 0.2313, 0.7437, 0.849], ["Sc", 0.9431, 0.1746, 0.7505], ["Ta", 0.2962, 0.2743, 0.7149], ["Ta", 0.1732, 0.4923, 0.6996], ["O", 0.7232, 0.704, 0.7945], ["O", 0.4019, 0.8818, 0.7958], ["Sc", 0.7761, 0.0361, 0.8702], ["Sc", 0.9641, 0.3679, 0.8785], ["Ta", 0.8402, 0.8629, 0.7013], ["O", 0.1877, 0.1504, 0.8318], ["O", 0.538, 0.403, 0.904], ["O", 0.8832, 0.6722, 0.9043], ["O", 0.266, 0.9706, 0.7239], ["O", 0.8943, 0.476, 0.8498], ["O", 0.8478, 0.6729, 0.9623], ["O", 0.0016, 0.4924, 0.6685], ["N", 0.932, 0.9504, 0.8973], ["Ta", 0.5138, 0.5704, 0.8014], ["Ta", 0.6563, 0.3847, 0.8647], ["O", 0.4808, 0.3159, 0.841], ["N", 0.3029, 0.4512, 0.7206], ["Sc", 0.9801, 0.6268, 0.7522], ["Sc", 0.1347, 0.0349, 0.8714], ["Sc", 0.8309, 0.3477, 0.6956], ["O", 0.4823, 0.9847, 0.6709], ["O", 0.3492, 0.6781, 0.9628], ["O", 0.5474, 0.4172, 0.783], ["O", 0.8274, 0.1705, 0.9632], ["N", 0.7492, 0.3491, 0.9028], ["O", 0.5637, 0.9647, 0.8542], ["Ta", 0.3795, 0.9383, 0.8809], ["Ta", 0.6907, 0.1796, 0.9295], ["Sc", 0.5264, 0.8015, 0.9342], ["O", 0.1602, 0.3497, 0.6682], ["O", 0.1524, 0.4348, 0.8521], ["N", 0.8223, 0.4364, 0.776], ["Ta", 0.6509, 0.5206, 0.6959], ["Sc", 0.7141, 0.4949, 0.9347], ["O", 0.5328, 0.0099, 0.9603], ["O", 0.6972, 0.8536, 0.9626], ["O", 0.1649, 0.8295, 0.9619], ["O", 0.8148, 0.6718, 0.6687], ["N", 0.7908, 0.9882, 0.7243], ["Ta", 0.6485, 0.0223, 0.7051], ["O", 0.5022, 0.0993, 0.904], ["O", 0.6704, 0.9909, 0.9136], ["O", 0.9089, 0.2034, 0.8452], ["Ta", 0.1892, 0.8337, 0.8122], ["O", 0.0088, 0.4972, 0.9625], ["O", 0.7237, 0.1001, 0.7939], ["O", 0.2434, 0.0129, 0.7912], ["O", 0.4677, 0.8725, 0.7239], ["O", 0.7978, 0.4963, 0.7209], ["O", 0.6675, 0.2395, 0.8387], ["Sc", 0.1136, 0.2862, 0.8218], ["O", 0.2402, 0.1992, 0.9013], ["O", 0.7177, 0.58, 0.855], ["N", 0.6771, 0.1886, 0.7274], ["O", 0.3439, 0.2037, 0.9601], ["Ta", 0.5581, 0.0506, 0.8147], ["O", 0.0096, 0.7919, 0.7815], ["O", 0.5202, 0.1784, 0.7867], ["Sc", 0.0245, 0.8391, 0.9357], ["O", 0.6741, 0.8534, 0.6703], ["O", 0.3854, 0.781, 0.8997], ["O", 0.1915, 0.3505, 0.9599], ["Ta", 0.3582, 0.3446, 0.9278], ["Ta", 0.3648, 0.228, 0.8033], ["O", 0.3189, 0.386, 0.8028], ["O", 0.3052, 0.2132, 0.7573], ["O", 0.0116, 0.3116, 0.7863], ["O", 0.791, 0.8783, 0.8436], ["Sc", 0.0352, 0.6723, 0.8718], ["O", 0.5188, 0.3573, 0.7211], ["O", 0.9727, 0.9792, 0.6688], ["O", 0.4733, 0.6278, 0.8388], ["O", 0.1514, 0.6724, 0.7855], ["O", 0.5082, 0.5048, 0.6673], ["O", 0.3086, 0.6633, 0.6697], ["O", 0.969, 0.0211, 0.7832], ["O", 0.9636, 0.8244, 0.7253], ["Sc", 0.8709, 0.0321, 0.9361], ["O", 0.6742, 0.68, 0.717], ["O", 0.4591, 0.6526, 0.7721], ["O", 0.0062, 0.9929, 0.9624], ["O", 0.6754, 0.3639, 0.6682], ["Sc", 0.8596, 0.329, 0.811], ["O", 0.7934, 0.1613, 0.67], ["Ta", 0.6471, 0.3318, 0.756], ["Sc", 0.1772, 0.5252, 0.9384], ["Sc", 0.3398, 0.7334, 0.7607], ["O", 0.5249, 0.4963, 0.9601], ["O", 0.6741, 0.3187, 0.9619], ["Sc", 0.3194, 0.6025, 0.8693], ["O", 0.3243, 0.4939, 0.9104], ["O", 0.9973, 0.3539, 0.7206], ["O", 0.0989, 0.5588, 0.8992], ["O", 0.0939, 0.1422, 0.7243], ["O", 0.1663, 0.8316, 0.6671], ["O", 0.3199, 0.1982, 0.673], ["O", 0.3519, 0.0166, 0.842], ["Sc", 0.1228, 0.9939, 0.752], ["Ta", 0.8986, 0.8548, 0.8081], ["N", 0.0263, 0.8311, 0.8399], ["Ta", 0.7862, 0.7595, 0.8802], ["Ta", 0.2912, 0.8459, 0.6998], ["N", 0.1777, 0.6659, 0.7231], ["O", 0.6296, 0.7255, 0.9026]]}, "structure_after_r2scan": {"lattice_angstrom": [[9.228, 5.328, 0.0], [-9.228, 5.328, 0.0], [0.0, 0.0, 43.408]], "sites_fractional": [["Si", 0.9961, 0.498, 0.6309], ["Si", 0.1606, 0.8311, 0.6301], ["Si", 0.9918, 0.9967, 0.6315], ["Si", 0.1588, 0.3311, 0.6308], ["Si", 0.3255, 0.6633, 0.6318], ["Si", 0.3258, 0.1708, 0.6351], ["Si", 0.4952, 0.4994, 0.6301], ["Si", 0.6617, 0.8342, 0.6323], ["Si", 0.4907, 0.996, 0.6322], ["Si", 0.6616, 0.3358, 0.6306], ["Si", 0.8279, 0.6666, 0.6306], ["Si", 0.8223, 0.1625, 0.6318], ["C", 0.1618, 0.6648, 0.6163], ["C", 0.328, 0.0028, 0.6185], ["C", 0.1602, 0.1644, 0.618], ["C", 0.328, 0.4987, 0.617], ["C", 0.4938, 0.8311, 0.6178], ["C", 0.4934, 0.3314, 0.6172], ["C", 0.662, 0.6679, 0.6168], ["C", 0.8273, 0.9997, 0.617], ["C", 0.6579, 0.165, 0.6176], ["C", 0.8305, 0.5008, 0.6167], ["C", 0.9949, 0.832, 0.6167], ["C", 0.9914, 0.329, 0.6169], ["Si", 0.1658, 0.666, 0.5732], ["Si", 0.3329, 0.0015, 0.5741], ["Si", 0.1658, 0.166, 0.574], ["Si", 0.3326, 0.5001, 0.5734], ["Si", 0.4989, 0.8326, 0.5738], ["Si", 0.4982, 0.332, 0.5736], ["Si", 0.6659, 0.6673, 0.5733], ["Si", 0.8324, 0.0002, 0.5735], ["Si", 0.6648, 0.1661, 0.5736], ["Si", 0.8333, 0.5005, 0.5733], ["Si", 0.999, 0.8329, 0.5733], ["Si", 0.9981, 0.3319, 0.5734], ["C", 0.1667, 0.5, 0.5589], ["C", 0.3333, 0.8333, 0.5589], ["C", 0.1667, 1.0, 0.5589], ["C", 0.3333, 0.3333, 0.5589], ["C", 0.5, 0.6667, 0.5589], ["C", 0.5, 0.1667, 0.5589], ["C", 0.6667, 0.5, 0.5589], ["C", 0.8333, 0.8333, 0.5589], ["C", 0.6667, 1.0, 0.5589], ["C", 0.8333, 0.3333, 0.5589], ["C", 0.0, 0.6667, 0.5589], ["C", 0.0, 0.1667, 0.5589], ["Si", 0.1667, 0.5, 0.5153], ["Si", 0.3333, 0.8333, 0.5153], ["Si", 0.1667, 1.0, 0.5153], ["Si", 0.3333, 0.3333, 0.5153], ["Si", 0.5, 0.6667, 0.5153], ["Si", 0.5, 0.1667, 0.5153], ["Si", 0.6667, 0.5, 0.5153], ["Si", 0.8333, 0.8333, 0.5153], ["Si", 0.6667, 1.0, 0.5153], ["Si", 0.8333, 0.3333, 0.5153], ["Si", 0.0, 0.6667, 0.5153], ["Si", 0.0, 0.1667, 0.5153], ["C", 0.1667, 0.6667, 0.5008], ["C", 0.3333, 0.0, 0.5008], ["C", 0.1667, 0.1667, 0.5008], ["C", 0.3333, 0.5, 0.5008], ["C", 0.5, 0.8333, 0.5008], ["C", 0.5, 0.3333, 0.5008], ["C", 0.6667, 0.6667, 0.5008], ["C", 0.8333, 0.0, 0.5008], ["C", 0.6667, 0.1667, 0.5008], ["C", 0.8333, 0.5, 0.5008], ["C", 0.0, 0.8333, 0.5008], ["C", 0.0, 0.3333, 0.5008], ["Si", 0.1667, 0.6667, 0.4573], ["Si", 0.3333, 0.0, 0.4573], ["Si", 0.1667, 0.1667, 0.4573], ["Si", 0.3333, 0.5, 0.4573], ["Si", 0.5, 0.8333, 0.4573], ["Si", 0.5, 0.3333, 0.4573], ["Si", 0.6667, 0.6667, 0.4573], ["Si", 0.8333, 0.0, 0.4573], ["Si", 0.6667, 0.1667, 0.4573], ["Si", 0.8333, 0.5, 0.4573], ["Si", 0.0, 0.8333, 0.4573], ["Si", 0.0, 0.3333, 0.4573], ["C", 1.0, 0.5, 0.4429], ["C", 0.1667, 0.8333, 0.4429], ["C", 0.0, 0.0, 0.4429], ["C", 0.1667, 0.3333, 0.4429], ["C", 0.3333, 0.6667, 0.4429], ["C", 0.3333, 0.1667, 0.4429], ["C", 0.5, 0.5, 0.4429], ["C", 0.6667, 0.8333, 0.4429], ["C", 0.5, 1.0, 0.4429], ["C", 0.6667, 0.3333, 0.4429], ["C", 0.8333, 0.6667, 0.4429], ["C", 0.8333, 0.1667, 0.4429], ["Si", 1.0, 0.5, 0.3993], ["Si", 0.1667, 0.8333, 0.3993], ["Si", 0.0, 0.0, 0.3993], ["Si", 0.1667, 0.3333, 0.3993], ["Si", 0.3333, 0.6667, 0.3993], ["Si", 0.3333, 0.1667, 0.3993], ["Si", 0.5, 0.5, 0.3993], ["Si", 0.6667, 0.8333, 0.3993], ["Si", 0.5, 1.0, 0.3993], ["Si", 0.6667, 0.3333, 0.3993], ["Si", 0.8333, 0.6667, 0.3993], ["Si", 0.8333, 0.1667, 0.3993], ["C", 0.1667, 0.6667, 0.3848], ["C", 0.3333, 0.0, 0.3848], ["C", 0.1667, 0.1667, 0.3848], ["C", 0.3333, 0.5, 0.3848], ["C", 0.5, 0.8333, 0.3848], ["C", 0.5, 0.3333, 0.3848], ["C", 0.6667, 0.6667, 0.3848], ["C", 0.8333, 0.0, 0.3848], ["C", 0.6667, 0.1667, 0.3848], ["C", 0.8333, 0.5, 0.3848], ["C", 0.0, 0.8333, 0.3848], ["C", 0.0, 0.3333, 0.3848], ["H", 0.1667, 0.6667, 0.3601], ["H", 0.3333, 0.0, 0.3601], ["H", 0.1667, 0.1667, 0.3601], ["H", 0.3333, 0.5, 0.3601], ["H", 0.5, 0.8333, 0.3601], ["H", 0.5, 0.3333, 0.3601], ["H", 0.6667, 0.6667, 0.3601], ["H", 0.8333, 0.0, 0.3601], ["H", 0.6667, 0.1667, 0.3601], ["H", 0.8333, 0.5, 0.3601], ["H", 0.0, 0.8333, 0.3601], ["H", 0.0, 0.3333, 0.3601], ["Si", 0.0054, 0.5003, 0.9998], ["Si", 0.1728, 0.833, 0.9997], ["Si", 0.0058, 0.9974, 0.0006], ["Si", 0.1734, 0.3338, 0.999], ["Si", 0.3417, 0.6701, 0.0008], ["Si", 0.3389, 0.1705, 0.9989], ["Si", 0.5085, 0.5001, 0.9987], ["Si", 0.6736, 0.8339, 0.0005], ["Si", 0.5084, 0.0056, 0.9983], ["Si", 0.6724, 0.3303, 0.0003], ["Si", 0.8396, 0.6671, 0.0001], ["Si", 0.8362, 0.1662, 0.0009], ["C", 0.1727, 0.6671, 0.0146], ["C", 0.3394, 0.0029, 0.0128], ["C", 0.1709, 0.167, 0.0137], ["C", 0.3401, 0.5004, 0.0137], ["C", 0.507, 0.8376, 0.0138], ["C", 0.5063, 0.3338, 0.014], ["C", 0.6717, 0.6665, 0.0141], ["C", 0.8395, 0.0007, 0.0145], ["C", 0.6717, 0.1669, 0.0153], ["C", 0.8375, 0.4995, 0.0141], ["C", 0.0052, 0.8323, 0.0149], ["C", 0.0053, 0.3326, 0.0137], ["Si", 0.1675, 0.6667, 0.0579], ["Si", 0.3346, 0.0007, 0.0572], ["Si", 0.1673, 0.1668, 0.0577], ["Si", 0.3345, 0.4998, 0.0576], ["Si", 0.5011, 0.8345, 0.0577], ["Si", 0.5011, 0.3334, 0.0576], ["Si", 0.6671, 0.6661, 0.0578], ["Si", 0.8343, 0.0001, 0.058], ["Si", 0.6671, 0.1665, 0.0582], ["Si", 0.8338, 0.4998, 0.0578], ["Si", 0.0007, 0.8329, 0.0581], ["Si", 0.0011, 0.3331, 0.0577], ["C", 0.1667, 0.5, 0.0724], ["C", 0.3333, 0.8333, 0.0724], ["C", 0.1667, 1.0, 0.0724], ["C", 0.3333, 0.3333, 0.0724], ["C", 0.5, 0.6667, 0.0724], ["C", 0.5, 0.1667, 0.0724], ["C", 0.6667, 0.5, 0.0724], ["C", 0.8333, 0.8333, 0.0724], ["C", 0.6667, 1.0, 0.0724], ["C", 0.8333, 0.3333, 0.0724], ["C", 0.0, 0.6667, 0.0724], ["C", 0.0, 0.1667, 0.0724], ["Si", 0.1667, 0.5, 0.116], ["Si", 0.3333, 0.8333, 0.116], ["Si", 0.1667, 1.0, 0.116], ["Si", 0.3333, 0.3333, 0.116], ["Si", 0.5, 0.6667, 0.116], ["Si", 0.5, 0.1667, 0.116], ["Si", 0.6667, 0.5, 0.116], ["Si", 0.8333, 0.8333, 0.116], ["Si", 0.6667, 1.0, 0.116], ["Si", 0.8333, 0.3333, 0.116], ["Si", 0.0, 0.6667, 0.116], ["Si", 0.0, 0.1667, 0.116], ["C", 0.1667, 0.6667, 0.1305], ["C", 0.3333, 0.0, 0.1305], ["C", 0.1667, 0.1667, 0.1305], ["C", 0.3333, 0.5, 0.1305], ["C", 0.5, 0.8333, 0.1305], ["C", 0.5, 0.3333, 0.1305], ["C", 0.6667, 0.6667, 0.1305], ["C", 0.8333, 0.0, 0.1305], ["C", 0.6667, 0.1667, 0.1305], ["C", 0.8333, 0.5, 0.1305], ["C", 0.0, 0.8333, 0.1305], ["C", 0.0, 0.3333, 0.1305], ["Si", 0.1667, 0.6667, 0.174], ["Si", 0.3333, 0.0, 0.174], ["Si", 0.1667, 0.1667, 0.174], ["Si", 0.3333, 0.5, 0.174], ["Si", 0.5, 0.8333, 0.174], ["Si", 0.5, 0.3333, 0.174], ["Si", 0.6667, 0.6667, 0.174], ["Si", 0.8333, 0.0, 0.174], ["Si", 0.6667, 0.1667, 0.174], ["Si", 0.8333, 0.5, 0.174], ["Si", 0.0, 0.8333, 0.174], ["Si", 0.0, 0.3333, 0.174], ["C", 1.0, 0.5, 0.1884], ["C", 0.1667, 0.8333, 0.1884], ["C", 0.0, 0.0, 0.1884], ["C", 0.1667, 0.3333, 0.1884], ["C", 0.3333, 0.6667, 0.1884], ["C", 0.3333, 0.1667, 0.1884], ["C", 0.5, 0.5, 0.1884], ["C", 0.6667, 0.8333, 0.1884], ["C", 0.5, 1.0, 0.1884], ["C", 0.6667, 0.3333, 0.1884], ["C", 0.8333, 0.6667, 0.1884], ["C", 0.8333, 0.1667, 0.1884], ["Si", 1.0, 0.5, 0.232], ["Si", 0.1667, 0.8333, 0.232], ["Si", 0.0, 0.0, 0.232], ["Si", 0.1667, 0.3333, 0.232], ["Si", 0.3333, 0.6667, 0.232], ["Si", 0.3333, 0.1667, 0.232], ["Si", 0.5, 0.5, 0.232], ["Si", 0.6667, 0.8333, 0.232], ["Si", 0.5, 1.0, 0.232], ["Si", 0.6667, 0.3333, 0.232], ["Si", 0.8333, 0.6667, 0.232], ["Si", 0.8333, 0.1667, 0.232], ["C", 0.1667, 0.6667, 0.2465], ["C", 0.3333, 0.0, 0.2465], ["C", 0.1667, 0.1667, 0.2465], ["C", 0.3333, 0.5, 0.2465], ["C", 0.5, 0.8333, 0.2465], ["C", 0.5, 0.3333, 0.2465], ["C", 0.6667, 0.6667, 0.2465], ["C", 0.8333, 0.0, 0.2465], ["C", 0.6667, 0.1667, 0.2465], ["C", 0.8333, 0.5, 0.2465], ["C", 0.0, 0.8333, 0.2465], ["C", 0.0, 0.3333, 0.2465], ["H", 0.1667, 0.6667, 0.2712], ["H", 0.3333, 0.0, 0.2712], ["H", 0.1667, 0.1667, 0.2712], ["H", 0.3333, 0.5, 0.2712], ["H", 0.5, 0.8333, 0.2712], ["H", 0.5, 0.3333, 0.2712], ["H", 0.6667, 0.6667, 0.2712], ["H", 0.8333, 0.0, 0.2712], ["H", 0.6667, 0.1667, 0.2712], ["H", 0.8333, 0.5, 0.2712], ["H", 0.0, 0.8333, 0.2712], ["H", 0.0, 0.3333, 0.2712], ["O", 0.1955, 0.8821, 0.8959], ["O", 0.8668, 0.168, 0.9069], ["O", 0.2344, 0.7204, 0.8488], ["Sc", 0.9428, 0.1616, 0.75], ["Ta", 0.2944, 0.2637, 0.7149], ["Ta", 0.1703, 0.481, 0.6995], ["O", 0.7192, 0.6737, 0.7962], ["O", 0.3985, 0.861, 0.7949], ["Sc", 0.7654, 0.0038, 0.87], ["Sc", 0.9688, 0.3371, 0.8781], ["Ta", 0.8386, 0.8549, 0.7003], ["O", 0.1734, 0.1163, 0.831], ["O", 0.5216, 0.3691, 0.9067], ["O", 0.902, 0.6561, 0.9043], ["O", 0.2674, 0.9561, 0.7244], ["O", 0.9393, 0.4577, 0.8458], ["O", 0.8456, 0.6659, 0.962], ["O", 0.9982, 0.485, 0.6687], ["N", 0.9327, 0.9256, 0.8978], ["Ta", 0.5077, 0.5449, 0.8022], ["Ta", 0.6221, 0.3346, 0.8693], ["O", 0.4553, 0.2752, 0.8424], ["N", 0.2977, 0.4394, 0.7217], ["Sc", 0.981, 0.5959, 0.7531], ["Sc", 0.1405, 0.0188, 0.8721], ["Sc", 0.8278, 0.3386, 0.6953], ["O", 0.4796, 0.9766, 0.6707], ["O", 0.3521, 0.6737, 0.9627], ["O", 0.5421, 0.3924, 0.7847], ["O", 0.8237, 0.156, 0.9627], ["N", 0.7497, 0.334, 0.9038], ["O", 0.5597, 0.938, 0.8528], ["Ta", 0.3798, 0.9122, 0.88], ["Ta", 0.682, 0.1557, 0.9296], ["Sc", 0.521, 0.7327, 0.9308], ["O", 0.1573, 0.3413, 0.6681], ["O", 0.1619, 0.3828, 0.8581], ["N", 0.8164, 0.4128, 0.776], ["Ta", 0.6502, 0.5128, 0.6959], ["Sc", 0.7163, 0.4873, 0.9336], ["O", 0.5314, 0.0301, 0.9609], ["O", 0.6837, 0.8362, 0.9627], ["O", 0.1685, 0.8291, 0.9625], ["O", 0.8132, 0.6663, 0.6689], ["N", 0.79, 0.98, 0.7236], ["Ta", 0.6456, 0.0097, 0.704], ["O", 0.5062, 0.0887, 0.8996], ["O", 0.6545, 0.9532, 0.9144], ["O", 0.9014, 0.1728, 0.8452], ["Ta", 0.187, 0.8088, 0.8118], ["O", 0.013, 0.4982, 0.9626], ["O", 0.7183, 0.0757, 0.7935], ["O", 0.2367, 0.9874, 0.7911], ["O", 0.4675, 0.8576, 0.7233], ["O", 0.7934, 0.4827, 0.7216], ["O", 0.6633, 0.2189, 0.8398], ["Sc", 0.1052, 0.2557, 0.8222], ["O", 0.2253, 0.1877, 0.9028], ["O", 0.7194, 0.5293, 0.8588], ["N", 0.6699, 0.1746, 0.7268], ["O", 0.3409, 0.1954, 0.9614], ["Ta", 0.5549, 0.0305, 0.8139], ["O", 0.0066, 0.7661, 0.7806], ["O", 0.5137, 0.1559, 0.7864], ["Sc", 0.0256, 0.8278, 0.9357], ["O", 0.6704, 0.8478, 0.6702], ["O", 0.3876, 0.7578, 0.8994], ["O", 0.1888, 0.3442, 0.9603], ["Ta", 0.3475, 0.3277, 0.9298], ["Ta", 0.3563, 0.202, 0.803], ["O", 0.3119, 0.3615, 0.8034], ["O", 0.302, 0.1946, 0.7572], ["O", 0.008, 0.2908, 0.7869], ["O", 0.791, 0.8516, 0.8434], ["Sc", 0.0337, 0.6378, 0.8706], ["O", 0.516, 0.351, 0.7219], ["O", 0.9721, 0.9768, 0.6687], ["O", 0.4733, 0.5991, 0.8405], ["O", 0.152, 0.6477, 0.7855], ["O", 0.5065, 0.4985, 0.6678], ["O", 0.3069, 0.6557, 0.67], ["O", 0.9629, 0.9967, 0.7826], ["O", 0.9624, 0.8213, 0.7243], ["Sc", 0.8553, 0.0047, 0.9361], ["O", 0.6737, 0.6717, 0.7172], ["O", 0.4594, 0.6355, 0.7737], ["O", 0.0015, 0.9834, 0.9625], ["O", 0.6743, 0.3588, 0.6683], ["Sc", 0.8565, 0.3088, 0.8116], ["O", 0.7922, 0.1549, 0.67], ["Ta", 0.6417, 0.3136, 0.7556], ["Sc", 0.1789, 0.5203, 0.9391], ["Sc", 0.342, 0.7149, 0.7597], ["O", 0.5195, 0.4964, 0.9604], ["O", 0.6793, 0.3204, 0.9618], ["Sc", 0.3127, 0.5747, 0.8694], ["O", 0.3455, 0.5012, 0.9134], ["O", 0.9939, 0.3475, 0.7213], ["O", 0.105, 0.5325, 0.8981], ["O", 0.0937, 0.132, 0.7248], ["O", 0.1642, 0.8254, 0.6676], ["O", 0.3194, 0.1906, 0.673], ["O", 0.3457, 0.9867, 0.8411], ["Sc", 0.1204, 0.9768, 0.7513], ["Ta", 0.8965, 0.829, 0.8069], ["N", 0.0179, 0.7992, 0.8404], ["Ta", 0.8053, 0.7368, 0.8783], ["Ta", 0.2903, 0.8331, 0.6992], ["N", 0.177, 0.6534, 0.723], ["O", 0.6497, 0.6841, 0.9033]]}, "definitions": "The barrier for holes is the channel's valence edge less the insulator's, and that for electrons is the insulator's conduction edge less the channel's. By our own rule, the glass's valence edge passes over one filled level for every 20 anions, which in oxides usually puts it 0.2 to 0.7 eV under the highest, and with nitrogen can put it further. Its conduction edge passes over up to as many empty levels that are spread over fewer than ten atoms.", "run_times": ["r²SCAN and HSE06 on the channel's crystal (8 atoms): 8 s on 16 vCPUs (Intel Xeon).", "melt, quench and vibrations of the glass with PET-MAD, 6 runs (99 atoms): 1,818 to 2,136 s each on 4 vCPUs (AMD EPYC).", "r²SCAN relaxation of the glass in the DFT code, 6 runs (99 atoms): 211 to 496 s each on 16 vCPUs (Intel Xeon).", "levels of the glass in the DFT code, once with HSE06 and twice with dielectric-dependent PBE0, 6 runs (99 atoms): 332 to 553 s each on 16 vCPUs (Intel Xeon).", "melt and quench of the insulator on the channel with PET-MAD, 10 runs (278 atoms): 973 to 2,416 s each on 16 vCPUs (AMD EPYC, Intel Xeon).", "r²SCAN relaxation of the stack in the DFT code, 10 runs (374 atoms): 226 to 627 s each on 16 vCPUs (Intel Xeon)."]}